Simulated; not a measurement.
{"formula": "C10H12Cl2N2", "space_group": "P2_1/c", "property": "Bader charges", "method": {"name": "r²SCAN+rVV10, with Bader's analysis of the density", "program": "our DFT code", "known_error": "In our tests on over 100 crystals, our DFT code's and VASP's mean charges of an element differed by 0.01 e in the median, and by about 0.3 e at most, in perchlorates, where our DFT code's match a calculation with all the electrons."}, "notes": ["Sites are numbered by element in the order of the structure's list, and are given only where an element's atoms differ by 0.05 e or more.", "A Bader charge is not an oxidation state: in a salt it's usually smaller, and in an alloy it also counts how the atoms share the space.", "Our own script averages the atoms' charges, and gives any maximum of the density on a bond between two like atoms of a non-metal or metalloid to those atoms.", "The remaining notes are on the crystal's structure and ground state.", "In a crystal of molecules, the gap in r²SCAN+rVV10 was typically 35 to 45% narrower than by G₀W₀ in our tests."], "structure": {"cell": {"a": 8.54, "b": 5.073, "c": 12.144, "beta": 102.38}, "sites": [["C", "4e", 0.0622, 0.1516, 0.3664], ["C", "4e", 0.0844, 0.5061, 0.5025], ["C", "4e", 0.1038, 0.6369, 0.1395], ["C", "4e", 0.1545, 0.332, 0.4358], ["C", "4e", 0.1734, 0.696, 0.5754], ["H", "4e", 0.1179, 0.0178, 0.3166], ["H", "4e", 0.1771, 0.4954, 0.1946], ["H", "4e", 0.2823, 0.1615, 0.9394], ["H", "4e", 0.369, 0.7437, 0.5], ["H", "4e", 0.396, 0.6264, 0.1284], ["H", "4e", 0.4068, 0.546, 0.6137], ["N", "4e", 0.3439, 0.7156, 0.5802], ["Cl", "4e", 0.445, 0.7172, 0.8518]], "relaxed_in": "r²SCAN+rVV10", "starting_structure": "a measured one from the Crystallography Open Database"}, "values": {"mean_charges_e": {"C": 0.05, "H": 0.29, "N": -1.2, "Cl": -0.75}, "charges_of_unlike_sites_e": {"C1": -0.02, "C2": 0.0, "C3": 0.01, "C4": -0.04, "C5": 0.28, "H1": 0.08, "H2": 0.09, "H3": 0.07, "H4": 0.49, "H5": 0.5, "H6": 0.5}, "mean_basin_volumes_Å3": {"C": 10.6, "H": 4.6, "N": 12.6, "Cl": 33.9}}, "ground_state": {"method": "r²SCAN+rVV10", "program": "our DFT code", "energy_above_hull_meV_per_atom": 150, "magnetic_order": "none"}, "run_times": {"this_property": ["Our DFT code, r²SCAN+rVV10 single point with Bader charges (52 atoms, 80 k-points): 34 s on 16 vCPUs (AMD EPYC)."]}}